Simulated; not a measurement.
{"formula": "Ba3V2O8", "space_group": "R-3m", "property": "dielectric response", "method": {"name": "r²SCAN perturbation theory, at 0 K", "program": "dft", "known_error": "In our tests against measurements, in r²SCAN, electronic permittivities under 5, in transition metals' compounds, were typically 10% off (4 crystals), and static ones under 20 were 4% off (85, mostly measured at room temperature)."}, "notes": ["The indices and the reflectance, at normal incidence, hold well below the gap and above the vibrations, and the polarisability is by Clausius and Mossotti's relation. A single permittivity is a mean over directions, and the single index and the reflectance follow from the mean electronic permittivity. The principal indices are listed lowest first, and the birefringence is their spread.", "Tensors have x along a and y in the plane of a and b, and a Born tensor is that of the atom at its site's listed position, with a row for each direction of the field. An element's sites are numbered in the structure's order.", "The listed frequencies are harmonic, at Γ and transverse, with each degenerate set given once. Stability away from Γ wasn't calculated.", "The remaining notes are on the crystal's structure and ground state.", "In our tests on thirteen oxides of pentavalent V, the gap in r²SCAN was from 13% narrower than the measured one to 30% wider, and more often wider."], "values": {"static_permittivity": 19.4, "electronic_permittivity": 3.68, "ionic_permittivity": 15.7, "refractive_index": 1.92, "principal_refractive_indices": [1.915, 1.915, 1.926], "birefringence": 0.011, "reflectance_below_the_gap": 0.099, "electronic_polarisability_Å3_per_formula_unit": 23.3, "static_permittivity_tensor": [[24.0, 0, 0], [0, 24.0, 0], [0, 0, 10.3]], "electronic_permittivity_tensor": [[3.67, 0, 0], [0, 3.67, 0], [0, 0, 3.71]], "born_charges_e": [{"site": "Ba1", "mean": 2.74, "tensor": [[2.88, 0, 0], [0, 2.88, 0], [0, 0, 2.47]]}, {"site": "Ba2", "mean": 3.03, "tensor": [[2.81, 0, 0], [0, 2.81, 0], [0, 0, 3.47]]}, {"site": "V", "mean": 3.38, "tensor": [[3.34, 0, 0], [0, 3.34, 0], [0, 0, 3.46]]}, {"site": "O1", "mean": -1.82, "tensor": [[-0.98, 0, 0], [0, -0.98, 0], [0, 0, -3.5]]}, {"site": "O2", "mean": -1.99, "tensor": [[-2.64, 0.76, 0.55], [0.76, -1.77, -0.32], [0.59, -0.34, -1.55]]}], "infrared_active_frequencies_cm-1": [41, 103, 136, 162, 166, 346, 358, 377, 799, 823, 872], "permittivity_that_each_adds": [6.54, 5.32, 0.02, 1.79, 1.07, 0.01, 0.04, 0.11, 0.56, 0.23, 0.05], "other_optical_frequencies_cm-1": [95, 102, 107, 117, 128, 169, 181, 328, 380, 420, 794, 847, 861], "highest_polar_longitudinal_frequency_cm-1": 935}, "measured": ["Measured: static permittivity 11 (ceramic, microwave frequency, sintered at 1600 C).", "Measured: static permittivity 11.3 (polycrystal, microwave dielectric measurement).", "Measured: static permittivity 11 (ceramic, at microwave frequency)."], "structure": {"cell": {"a": 5.79, "c": 21.345}, "sites": [["Ba", "3a", 0, 0, 0], ["Ba", "6c", 0, 0, 0.2051], ["V", "6c", 0, 0, 0.4072], ["O", "6c", 0, 0, 0.3277], ["O", "18h", 0.161, 0.839, 0.5657]], "relaxed_in": "r²SCAN", "starting_structure": "a measured one from the Crystallography Open Database"}, "ground_state": {"method": "r²SCAN", "program": "dft", "energy_above_hull_meV_per_atom": 0, "magnetic_order": "none"}, "notes_on_the_results": {"notes": ["Of the 15.7 that the ions add to the mean permittivity, 6.54 comes from the vibration at 41 cm⁻¹ (kinetic energy 66% Ba and 31% O), 5.32 from that at 103 cm⁻¹ (52% Ba, 36% O and 12% V) and 1.79 from that at 162 cm⁻¹ (36% Ba, 34% O and 30% V). The polar vibrations' mean frequency, weighted by what each adds and taken over inverse squares, is 59 cm⁻¹.", "The lowest optical vibration's kinetic energy is 66% Ba and 31% O, and the highest one's 94% O.", "The structure's symmetry forbids piezoelectricity."]}, "run_times": {"this_property": ["r²SCAN DFPT Γ-point phonons, permittivity and Born charges with their ground state (13 atoms, 4×4×4 k-mesh, 4×4×4 k-mesh for the field's response in a reduced basis): 2.5 min on 16 vCPUs (AMD EPYC)."]}}